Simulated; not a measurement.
{"material": "amorphous SiO₂/largely crystalline HfO₂ with an oxide layer of 75% P and 25% Y", "family": "dipole layers between amorphous silica and largely crystalline hafnia", "design": {"dopant": "P", "codopant": "Y", "share": 25}, "added_cations_1e14_per_cm2": {"P": 5.44, "Y": 1.81}, "method": "Learned potentials made this structure. NEP89 quenched the two films, and PET-MAD relaxed them, and then, with every mass set to 25 u, melted the middle of the stack at 5000 K, held it at 3200 K for 4.5 ps, cooled it to 1400 K in 9 ps and then to 100 K, and relaxed it. r²SCAN at 500 eV (PAW, Γ point, dipole correction) then relaxed it for up to 12 steps, towards 0.12 eV/Å. Atoms tagged 0 stayed where the potentials put them, and those tagged 2 moved as one body. The undoped stacks' and crystalline oxides' values were calculated beforehand in the DFT code, with the same PAW files. A threshold shift is the vacuum step of a blank, which is the same stack with a layer of HfO₂, less this stack's. Each film's order is measured by the strongest Bragg peak of its outermost 12 cations, which is 1 in a perfect crystal. With only that many atoms, even a glass has a sizeable peak by chance. They are mostly atoms that are held during the melt, so either film can be less ordered nearer the layer. A cell counts only if a chain of bonds to oxygen joins the silica to the hafnia. By our own rule, a bond is within 1.25 times the sum of two covalent radii, or 3.1 Å for Ag, Cd, Hg, Tl, Pb, Bi and Po. This test wasn't applied to the blank's cells, or to those of the check against measurements. In trials with P alone, no chain of bonds joined the silica to the hafnia in 3 of 16 cells. The shift of such a cell is that of two separate faces with the oxide between them, and not of a bonded gate stack.", "check_against_measurements": "This method missed its check: for six elements, differences between mean shifts were 0.32 V off, where 0.25 was allowed and predicting no change gives 0.44. That supports a large change's direction, and not its size. The other quantities are unchecked. No measured shift was compared for P. Measured with Y alone, in other stacks: −0.14 V for 0.1 nm of its oxide, and −0.22 V for 0.7 nm (Zheng et al., IEEE Transactions on Electron Devices, 2022).", "limits": "There is no silicon channel, gate metal or fixed charge, and the layer was put at the interface by hand. The potentials have no explicit long-range electrostatics. PET-MAD's energies favour large dipoles more than r²SCAN's do, so it probably exaggerates differences between layers. The slab's free faces can set its gap. The melt's height is fixed by an assumed volume for each oxide, which the added thickness mostly repeats.", "zero_of_the_shifts": "The blank only adds HfO₂ to HfO₂, which should shift nothing, yet its vacuum step lies 0.26 ± 0.05 V from that of the stack with no layer, for an unknown cause. So the zero of these shifts is unsure by about that much, and those from the blank were mostly more negative than the measured ones.", "threshold_shift_of_all_cells_V": {"mean": -0.42, "standard_error": 0.111, "cells": 114, "mean_from_the_stack_with_no_layer": -0.139}, "r2SCAN": {"vacuum_step_hafnia_less_silica_eV": -0.597, "slab_gap_eV": 4.176, "highest_filled_state_shares": {"O": 0.95, "Si": 0.0, "Hf": 0.05, "P": 0.0, "Y": 0.0}, "lowest_empty_state_shares": {"O": 0.43, "Si": 0.0, "Hf": 0.56, "P": 0.0, "Y": 0.0}, "threshold_shift_V": -1.099, "largest_force_left_eV_per_angstrom": 0.093, "dopants": {"P": {"effective_coordination_number": 3.91, "oxygen_bond_angstrom": 1.538, "share_of_its_oxygens_on_Si": 0.26, "share_of_its_oxygens_on_Hf": 0.65}, "Y": {"effective_coordination_number": 4.71, "oxygen_bond_angstrom": 2.219, "share_of_its_oxygens_on_Si": 0.36, "share_of_its_oxygens_on_Hf": 0.64}}, "strongest_Bragg_peak_of_the_outermost": {"Hf": 1.0, "Si": 0.6}, "fewest_bonds_to_cut_to_part_the_films": 6, "Si_O_Si_bridges": 43, "oxygens_on_one_Si": 10, "O_O_bonds": 0}, "structure_from_the_learned_potentials": {"cell_angstrom": [10.5, 10.5, 30.0], "elements": "O O O O O Si Si O O O O O O O Si O O Si O O O Si Si Si Si O O Si O O O Si O Si O O O O O O O Si O O O Si O Si O O Si Si O O Si O Si O O Si Si O O O Si O Si O O Si O Si O O O O Hf Hf O Hf Hf O O O O O O O O Hf O O Hf Hf O Hf O Hf Hf O O O Hf O Hf Hf O Hf O Hf O O O O Hf O Hf Hf O Hf O Hf O Hf O O O O O O O O O O O O O O O Hf Hf Hf O O O P P P P O O O O O Y O Y O O O O P O O P O O O O O", "tags": "00010000110000011110000101110100111110010010011010111110110100111001111021121221221111122221212221111121122211212212122211121112221211222121211211111111111111111111111111", "positions_angstrom": [[8.595, 2.858, 5.122], [7.49, 2.323, 7.432], [4.572, 2.184, 7.716], [5.266, 6.34, 10.902], [8.938, 7.068, 8.373], [7.246, 3.088, 6.023], [4.482, 1.883, 6.127], [7.182, 4.684, 6.306], [7.597, 3.093, 11.443], [4.051, 0.421, 9.62], [0.291, 10.341, 7.786], [3.583, 8.041, 5.67], [9.866, 8.601, 6.08], [5.073, 6.066, 6.234], [10.054, 2.414, 5.724], [9.996, 4.397, 11.535], [1.992, 4.023, 11.915], [4.982, 1.649, 9.205], [5.052, 2.655, 10.616], [5.875, 2.416, 5.443], [7.478, 7.368, 6.272], [3.532, 6.531, 6.274], [8.811, 2.454, 8.354], [6.186, 0.5, 13.936], [6.568, 6.095, 6.809], [8.872, 3.753, 9.246], [2.648, 8.829, 10.298], [3.291, 0.681, 13.701], [2.935, 6.519, 7.795], [3.52, 4.712, 9.579], [10.207, 0.818, 5.386], [3.209, 9.513, 6.258], [4.688, 10.426, 14.09], [10.002, 8.703, 11.497], [0.886, 8.972, 12.258], [3.332, 2.274, 13.734], [9.058, 1.169, 9.281], [2.65, 5.409, 5.46], [6.499, 6.269, 8.43], [6.526, 1.186, 9.641], [4.184, 0.282, 5.882], [2.167, 3.931, 6.001], [1.154, 5.621, 9.819], [8.343, 9.506, 7.899], [10.048, 2.59, 7.334], [8.534, 6.944, 9.946], [2.952, 0.06, 12.24], [9.527, 10.202, 8.796], [7.915, 5.584, 10.582], [0.786, 3.398, 5.298], [5.944, 7.168, 9.738], [2.425, 9.103, 11.846], [10.003, 9.545, 10.15], [5.068, 8.437, 9.252], [0.937, 5.114, 11.368], [2.064, 4.099, 7.636], [3.779, 9.359, 9.286], [3.225, 7.88, 12.617], [1.741, 9.798, 5.662], [8.614, 4.172, 10.759], [8.673, 8.107, 7.104], [3.147, 9.31, 7.86], [9.789, 7.199, 10.956], [7.372, 10.033, 14.392], [8.802, 9.353, 14.099], [3.262, 2.797, 5.597], [2.335, 5.307, 8.706], [7.315, 7.958, 10.216], [10.102, 10.295, 14.4], [6.519, 1.938, 11.098], [8.828, 9.11, 12.511], [0.245, 10.005, 6.196], [3.917, 2.752, 24.811], [9.674, 1.014, 18.865], [2.809, 2.836, 20.293], [1.475, 2.751, 24.872], [8.956, 0.815, 20.73], [2.624, 4.501, 24.446], [9.125, 8.0, 22.857], [0.373, 9.881, 18.122], [0.036, 6.25, 23.347], [9.165, 9.756, 24.808], [3.959, 8.626, 19.634], [0.654, 1.985, 14.234], [6.186, 1.742, 14.97], [1.813, 0.405, 19.203], [7.647, 4.507, 18.319], [9.165, 2.755, 24.81], [6.723, 2.753, 24.865], [2.623, 1.0, 24.445], [6.404, 1.003, 23.047], [5.547, 5.762, 18.594], [7.87, 4.502, 24.439], [8.991, 2.995, 18.418], [1.475, 9.749, 24.87], [0.038, 2.752, 23.342], [9.127, 1.009, 22.854], [1.824, 3.648, 14.096], [1.023, 4.556, 20.709], [8.067, 9.596, 20.681], [2.196, 7.3, 14.768], [2.135, 4.269, 15.843], [2.624, 7.999, 24.448], [2.156, 9.227, 17.354], [4.024, 6.677, 19.589], [5.286, 6.253, 23.337], [6.4, 4.503, 23.048], [7.871, 8.002, 24.44], [4.693, 9.451, 16.952], [1.896, 1.065, 21.03], [3.877, 1.003, 22.86], [10.293, 8.32, 19.195], [6.724, 6.253, 24.863], [3.917, 9.755, 24.817], [9.12, 7.831, 20.676], [3.875, 8.007, 22.86], [3.647, 7.931, 16.258], [7.874, 1.003, 24.437], [1.152, 1.002, 23.056], [0.039, 9.75, 23.341], [7.89, 6.357, 20.408], [6.692, 4.863, 20.103], [3.122, 6.678, 17.631], [5.286, 2.752, 23.338], [0.105, 4.166, 19.014], [0.048, 6.216, 21.256], [8.136, 2.693, 20.233], [1.15, 4.503, 23.06], [1.477, 6.25, 24.878], [3.92, 6.253, 24.814], [0.21, 10.214, 21.241], [6.725, 9.753, 24.865], [5.227, 6.026, 21.104], [5.245, 6.821, 15.868], [9.122, 4.509, 22.855], [3.873, 4.507, 22.858], [9.165, 6.252, 24.819], [0.453, 2.551, 21.256], [1.152, 7.997, 23.059], [3.659, 10.17, 18.453], [5.286, 9.754, 23.342], [6.615, 5.775, 16.8], [5.314, 3.06, 20.475], [6.402, 8.004, 23.048], [7.91, 7.312, 17.131], [0.7, 0.696, 15.025], [4.202, 2.23, 19.825], [2.504, 6.727, 13.403], [7.051, 2.696, 15.803], [6.385, 1.017, 12.402], [8.919, 7.929, 14.858], [7.676, 2.054, 17.01], [0.53, 0.858, 16.49], [3.383, 5.487, 13.472], [1.285, 5.39, 17.438], [6.172, 3.891, 16.049], [4.22, 4.601, 11.465], [9.841, 3.889, 16.585], [1.237, 6.342, 12.533], [2.383, 5.54, 19.749], [2.117, 0.052, 14.705], [9.23, 4.295, 15.239], [10.318, 4.48, 14.21], [10.366, 6.863, 16.634], [9.18, 7.778, 16.433], [4.298, 1.903, 18.34], [8.227, 5.413, 15.368], [8.268, 3.041, 14.802], [4.045, 0.768, 20.42], [9.438, 9.233, 16.806]]}, "structure_after_r2SCAN": {"cell_angstrom": [10.5, 10.5, 30.0], "elements": "O O O O O Si Si O O O O O O O Si O O Si O O O Si Si Si Si O O Si O O O Si O Si O O O O O O O Si O O O Si O Si O O Si Si O O Si O Si O O Si Si O O O Si O Si O O Si O Si O O O O Hf Hf O Hf Hf O O O O O O O O Hf O O Hf Hf O Hf O Hf Hf O O O Hf O Hf Hf O Hf O Hf O O O O Hf O Hf Hf O Hf O Hf O Hf O O O O O O O O O O O O O O O Hf Hf Hf O O O P P P P O O O O O Y O Y O O O O P O O P O O O O O", "tags": "00010000110000011110000101110100111110010010011010111110110100111001111021121221221111122221212221111121122211212212122211121112221211222121211211111111111111111111111111", "positions_angstrom": [[8.595, 2.858, 5.122], [7.49, 2.323, 7.432], [4.572, 2.184, 7.716], [5.272, 6.367, 10.901], [8.938, 7.068, 8.373], [7.246, 3.088, 6.023], [4.482, 1.883, 6.127], [7.182, 4.684, 6.306], [7.608, 3.1, 11.438], [4.066, 0.426, 9.614], [0.291, 10.341, 7.786], [3.583, 8.041, 5.67], [9.866, 8.601, 6.08], [5.073, 6.066, 6.234], [10.054, 2.414, 5.724], [10.015, 4.418, 11.554], [2.023, 4.053, 11.931], [4.992, 1.658, 9.209], [5.056, 2.668, 10.61], [5.875, 2.416, 5.443], [7.478, 7.368, 6.272], [3.532, 6.531, 6.274], [8.811, 2.454, 8.354], [6.228, 0.548, 13.966], [6.568, 6.095, 6.809], [8.886, 3.745, 9.257], [2.685, 8.848, 10.319], [3.324, 0.721, 13.743], [2.935, 6.519, 7.795], [3.529, 4.718, 9.576], [10.207, 0.818, 5.386], [3.209, 9.513, 6.258], [4.727, 10.491, 14.157], [10.028, 8.728, 11.517], [0.923, 9.012, 12.25], [3.361, 2.314, 13.77], [9.058, 1.168, 9.272], [2.65, 5.409, 5.46], [6.499, 6.269, 8.43], [6.534, 1.195, 9.647], [4.184, 0.282, 5.882], [2.167, 3.931, 6.001], [1.159, 5.619, 9.826], [8.343, 9.506, 7.899], [10.048, 2.59, 7.334], [8.555, 6.956, 9.958], [3.014, 0.086, 12.275], [9.527, 10.202, 8.796], [7.939, 5.591, 10.576], [0.786, 3.398, 5.298], [5.954, 7.181, 9.732], [2.47, 9.138, 11.868], [9.992, 9.558, 10.159], [5.086, 8.448, 9.224], [0.963, 5.133, 11.393], [2.064, 4.099, 7.636], [3.795, 9.367, 9.282], [3.259, 7.912, 12.642], [1.741, 9.798, 5.662], [8.638, 4.181, 10.77], [8.673, 8.107, 7.104], [3.147, 9.31, 7.86], [9.805, 7.226, 10.968], [7.406, 10.068, 14.409], [8.849, 9.397, 14.147], [3.262, 2.797, 5.597], [2.335, 5.307, 8.706], [7.327, 7.962, 10.212], [10.122, 10.379, 14.438], [6.524, 1.949, 11.105], [8.88, 9.128, 12.558], [0.245, 10.005, 6.196], [3.916, 2.836, 24.914], [9.719, 1.095, 18.945], [2.857, 2.893, 20.433], [1.474, 2.835, 24.974], [8.996, 0.898, 20.822], [2.623, 4.584, 24.548], [9.124, 8.084, 22.96], [0.422, 9.957, 18.224], [0.035, 6.334, 23.45], [9.164, 9.839, 24.91], [3.989, 8.684, 19.727], [0.704, 2.062, 14.32], [6.289, 1.834, 14.94], [1.854, 0.467, 19.329], [7.67, 4.569, 18.389], [9.164, 2.838, 24.912], [6.722, 2.836, 24.967], [2.622, 1.084, 24.548], [6.403, 1.087, 23.149], [5.582, 5.841, 18.672], [7.869, 4.586, 24.541], [9.017, 3.069, 18.494], [1.474, 9.832, 24.973], [0.037, 2.836, 23.444], [9.126, 1.092, 22.956], [1.885, 3.724, 14.169], [1.027, 4.63, 20.811], [8.11, 9.682, 20.766], [2.236, 7.341, 14.795], [2.204, 4.314, 15.912], [2.623, 8.083, 24.55], [2.196, 9.294, 17.456], [4.042, 6.735, 19.669], [5.285, 6.336, 23.44], [6.399, 4.587, 23.15], [7.87, 8.085, 24.542], [4.71, 9.52, 17.029], [1.944, 1.129, 21.159], [3.876, 1.087, 22.962], [10.333, 8.399, 19.288], [6.723, 6.337, 24.965], [3.916, 9.839, 24.919], [9.156, 7.91, 20.769], [3.874, 8.09, 22.963], [3.667, 7.999, 16.346], [7.872, 1.087, 24.539], [1.151, 1.085, 23.158], [0.038, 9.834, 23.443], [7.92, 6.445, 20.477], [6.714, 4.95, 20.189], [3.138, 6.746, 17.719], [5.285, 2.836, 23.441], [0.126, 4.233, 19.107], [0.068, 6.298, 21.351], [8.173, 2.77, 20.304], [1.149, 4.587, 23.162], [1.476, 6.334, 24.98], [3.919, 6.336, 24.916], [0.237, 10.295, 21.346], [6.724, 9.837, 24.968], [5.247, 6.091, 21.183], [5.262, 6.877, 15.967], [9.12, 4.592, 22.957], [3.872, 4.59, 22.96], [9.164, 6.335, 24.921], [0.478, 2.615, 21.352], [1.151, 8.08, 23.161], [3.703, 10.233, 18.557], [5.285, 9.837, 23.444], [6.65, 5.839, 16.884], [5.352, 3.111, 20.62], [6.401, 8.087, 23.151], [7.948, 7.39, 17.188], [0.735, 0.753, 15.079], [4.244, 2.288, 19.957], [2.536, 6.767, 13.434], [7.128, 2.78, 15.817], [6.388, 1.031, 12.408], [8.989, 7.988, 14.925], [7.726, 2.128, 17.033], [0.596, 0.896, 16.55], [3.409, 5.522, 13.498], [1.335, 5.418, 17.539], [6.233, 3.966, 16.058], [4.233, 4.63, 11.475], [9.904, 3.955, 16.656], [1.277, 6.378, 12.545], [2.407, 5.582, 19.85], [2.135, 0.087, 14.722], [9.303, 4.386, 15.313], [10.394, 4.573, 14.282], [10.409, 6.904, 16.719], [9.238, 7.834, 16.506], [4.328, 1.991, 18.469], [8.297, 5.497, 15.45], [8.354, 3.139, 14.84], [4.102, 0.824, 20.534], [9.517, 9.285, 16.874]]}, "notes_on_the_results": {"note": "This is one small cell. Its step scatters from cell to cell by 0.6 to 1.2 V, depending on the layer, so only the mean of many is a prediction. A state's shares are as the DFT code divides it among the atoms, and another division would give other shares. In 26 of the 114 cells in the mean, cutting 3 bonds or fewer would part the two films. The other 88 have a mean shift of −0.44 ± 0.13 V."}, "run_times": ["melt and quench of 2 cells with the learned potential PET-MAD, 64 runs (170 atoms): 2,610 to 5,539 s each on 4 vCPUs (AMD EPYC, Intel Xeon).", "r²SCAN relaxation, 128 runs (170 atoms): 126 to 662 s each on 16 vCPUs (AMD EPYC, Intel Xeon).", "HSE06 single point, 3 runs (170 atoms): 481 to 887 s each on 16 vCPUs (AMD EPYC, Intel Xeon)."]}